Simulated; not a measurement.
{"formula": "Nb2VFe3", "space_group": "P6_3/mmc", "property": "orbital make-up of the electronic states", "method": {"name": "r²SCAN, with Löwdin's projections of the states", "program": "our DFT code", "known_error": "In our tests on 61 crystals, our DFT code and VASP agreed within 0.05 eV on a centre and 1 point on a share nine times in ten, but another choice of orbitals often changes a share by 10 to 60% of itself, and typically moves a centre by 0.1 eV, or by 0.3 for an early metal's d and 0.7 for a metal's p."}, "notes": ["Our DFT code projects the states on free atoms' orbitals, made orthogonal by Löwdin's method, and our own script averages over energy, so counts and shares are approximate.", "A shell's centre is the mean energy of the middle 80% of its filled states, over all its element's atoms, and its marks are the means around their 10% and 90% points. Its count includes its share of the bonds, so a formally empty shell has one too.", "Energies are from the Fermi level, and states are counted down to −12 eV, or −17 for Nb 4d and V 3d. A shell may have gaps between its marks, so its centre is a mean and needn't be a level. Weight in a distant band can pull a mark far out, and the centre too.", "Densities of states are of both spins, and are converged to about 5%, except beside narrow peaks and in dips. Those at the Fermi level are averaged over about 0.1 eV, so beside a steep edge they take in its tail.", "The rest of the states lies in shells that aren't named, such as most elements' outer s, or in no orbital, as between the atoms. Most metals' empty p shells aren't projected on, so their neighbours' counts and shares take in part of that weight.", "The remaining notes are on the crystal's structure and ground state.", "r²SCAN can give a metal moments that are too large, or that the real one lacks, and can choose the wrong order."], "values": {"filled_shells": {"Nb 4d": {"electrons_per_atom": 4.4, "centre_eV": -2.11, "lower_mark_eV": -4.4, "upper_mark_eV": -0.5}, "V 3d": {"electrons_per_atom": 4.0, "centre_eV": -1.81, "lower_mark_eV": -4.0, "upper_mark_eV": -0.4}, "Fe 3d": {"electrons_per_atom": 6.7, "centre_eV": -2.67, "lower_mark_eV": -4.4, "upper_mark_eV": -1.0}}, "states_at_the_fermi_level_per_eV_per_atom": 0.54, "mean_states_per_eV_per_atom_in_ranges_from_the_fermi_level": {"−1.5 to 0 eV": 1.2, "−0.3 to 0 eV": 0.8, "0 to 0.3 eV": 0.56, "0 to 1.5 eV": 1.06}, "shares_at_the_fermi_level_percent": {"Fe 3d": 36, "Nb 4d": 34, "V 3d": 17, "the rest": 13}, "states_at_the_fermi_level_per_eV_per_atom_of_its_element": {"Nb 4d": 0.55, "V 3d": 0.54, "Fe 3d": 0.38}}, "structure": {"cell": {"a": 4.881, "c": 8.089}, "sites": [["Nb", "4f", "1/3", "2/3", 0.0611], ["V", "2a", 0, 0, 0], ["Fe", "6h", 0.8311, 0.6622, 0.25]], "relaxed_in": "r²SCAN", "starting_structure": "a calculated one from the Open Quantum Materials Database"}, "ground_state": {"method": "r²SCAN", "program": "our DFT code", "energy_above_hull_meV_per_atom": 0, "magnetic_order": "antiferromagnetic"}, "notes_on_the_results": {"notes": ["Within 1.5 eV of the Fermi level the density of states, per eV and atom and averaged over about 0.1 eV, is highest (2.24) at −1.30 eV. It stays above half of that from −1.83 to −0.98 eV, which reaches beyond those 1.5 eV. Within 1.5 eV of the Fermi level it is lowest (0.45) at +0.10 eV."]}, "run_times": {"this_property": ["Our DFT code, r²SCAN single point with density of states (12 atoms, 405 k-points, 2,048-point k-mesh for the density of states, spin-polarised): 88 s on 16 vCPUs (AMD EPYC)."]}}